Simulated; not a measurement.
{"formula": "Hf6RuSn2", "space_group": "P-62m", "property": "electric field gradients and quadrupole couplings", "method": {"name": "r²SCAN", "program": "dft", "known_error": "In our tests on 74 crystals, 83 quadrupole couplings of various elements lay typically 10% from the measured ones, and within 25% four times in five, though small ones can be far off."}, "notes": ["The gradients are for atoms at rest. Vzz is the tensor's principal value of largest size. A coupling is the size of eQVzz/h, for the isotope's tabulated quadrupole moment Q (Stone, IAEA, INDC(NDS)-0833, 2021). A site's number counts its element's sites in the structure's order.", "Spin–orbit coupling is left out, which can move the gradients at and beside Hf and Sn. In our tests it moved some heavy elements' by next to nothing, and Bi's in Bi₂Se₃ by over half."], "caution": "Some of these results are doubtful; see the notes after them.", "structure": {"cell": {"a": 8.029, "c": 3.398}, "sites": [["Hf", "3f", 0.3917, 0, 0], ["Hf", "3g", 0.7486, 0, 0.5], ["Ru", "1a", 0, 0, 0], ["Sn", "2d", "1/3", "2/3", 0.5]], "relaxed_in": "r²SCAN", "starting_structure": "a calculated one from the Open Quantum Materials Database"}, "values": {"sites": {"Hf1": {"Vzz_1e21_V_per_m2": 18.5, "asymmetry": 0.39, "Vzz_axis": "at right angles to c", "isotope": "177Hf", "quadrupole_coupling_size_MHz": 1505, "highest_NQR_line_MHz": 318}, "Hf2": {"Vzz_1e21_V_per_m2": -14.7, "asymmetry": 0.41, "Vzz_axis": "along c", "isotope": "177Hf", "quadrupole_coupling_size_MHz": 1197, "highest_NQR_line_MHz": 252}, "Ru": {"Vzz_1e21_V_per_m2": 17.8, "asymmetry": 0.0, "isotope": "101Ru", "quadrupole_coupling_size_MHz": 198, "highest_NQR_line_MHz": 59.5}, "Sn": {"Vzz_1e21_V_per_m2": 16.4, "asymmetry": 0.0}}}, "ground_state": {"method": "r²SCAN", "program": "dft", "energy_above_hull_meV_per_atom": 20, "magnetic_order": "none"}, "notes_on_the_results": {"notes": ["At Ru and Sn, a coarser mesh of k-points may change the gradient by up to a quarter, or by 0.04 × 10²¹ V/m² where it is small."]}, "run_times": {"this_property": ["r²SCAN single point with electric field gradients (9 atoms, 2,400 k-points): 62 s on 16 vCPUs (Intel Xeon).", "r²SCAN single point with electric field gradients (9 atoms, 1,216 k-points): 2.2 min on 4 vCPUs (Intel Xeon).", "Together these used 25 vCPU-minutes."]}}